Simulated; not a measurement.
{"formula": "Ca5Si2N6", "space_group": "C2/c", "property": "Seebeck coefficient against doping and temperature", "of": {"carriers": "electrons"}, "method": {"name": "Boltzmann equation at a constant relaxation time, on HSE06's bands with spin–orbit coupling, as our own script fitted them to its levels and r²SCAN's", "program": "The DFT code and BoltzTraP2 26.3.1", "known_error": "In our only tests with gaps over 1 eV in r²SCAN, on three oxides and TiCoSb, whose gaps reach 2.2 eV, it fell short of all 14 measured coefficients, typically by a third. Our checks add no k-points between the lines that a note describes, so a value can occasionally be off by several times what they show, above all where many bands cross near an edge, as in a supercell."}, "notes": ["Each mass is that of one parabolic band with as many electrons and the same conductivity or Seebeck coefficient.", "The values without an axis are for grains of all orientations side by side. In so low a symmetry the axes are the conductivity's principal ones, which are found anew at each doping and temperature.", "While one sign of carrier conducts, the coefficient depends on how the relaxation time changes with energy, and not on its length. The second set of values has scattering in proportion to the density of states, which in doped crystals missed measurements by more, nearly always falling short, and sometimes had the wrong sign.", "Doping only moves the Fermi level in the static crystal's bands, which is crude at 10²¹ per cm³. Phonon drag and polarons are left out, and whether the crystal can be so doped or so heated isn't calculated.", "The remaining notes are on the crystal's structure and ground state.", "The gap in r²SCAN is typically 20 to 30% too narrow, by our tests."], "structure": {"cell": {"a": 9.788, "b": 6.029, "c": 12.696, "beta": 100.23}, "sites": [["Ca", "4e", 0, 0.119, 0.25], ["Ca", "8f", 0.0646, 0.2399, 0.9989], ["Ca", "8f", 0.1534, 0.4142, 0.7163], ["Si", "8f", 0.2233, 0.37, 0.4241], ["N", "8f", 0.0584, 0.4566, 0.3727], ["N", "8f", 0.1511, 0.0419, 0.6478], ["N", "8f", 0.2242, 0.0689, 0.4376]], "relaxed_in": "r²SCAN", "starting_structure": "a calculated one from the Materials Project"}, "values": {"net_doping_per_cm3": [1e+18, 1e+19, 1e+20, 1e+21], "seebeck_coefficient_microvolt_per_K": {"300 K": [-391, -201, -65, -36], "600 K": [-488, -294, -132, -66], "900 K": [-563, -368, -194, -90]}, "seebeck_coefficient_with_scattering_by_density_of_states_microvolt_per_K": {"300 K": [-343, -157, -34, 5], "600 K": [-428, -234, -66, 25], "900 K": [-482, -285, -103, 25]}, "seebeck_coefficient_by_axis_microvolt_per_K": {"best conducting": {"300 K": [-391, -202, -65, -50], "600 K": [-485, -290, -122, -88], "900 K": [-549, -353, -175, -113]}, "second": {"300 K": [-391, -201, -67, -24], "600 K": [-496, -302, -150, -43], "900 K": [-589, -394, -226, -63]}, "third": {"300 K": [-390, -201, -64, -20], "600 K": [-485, -290, -124, -45], "900 K": [-551, -355, -178, -71]}}, "conductivity_over_relaxation_time_1e18_per_ohm_m_s": {"300 K": [0.06, 0.6, 5.3, 32], "600 K": [0.056, 0.55, 5.0, 29], "900 K": [0.048, 0.47, 4.3, 26]}, "conductivity_over_relaxation_time_by_axis_1e18_per_ohm_m_s": {"best conducting": {"300 K": [0.073, 0.72, 6.5, 48], "600 K": [0.067, 0.66, 5.9, 44], "900 K": [0.055, 0.55, 4.8, 39]}, "second": {"300 K": [0.056, 0.55, 4.9, 27], "600 K": [0.052, 0.51, 4.8, 25], "900 K": [0.048, 0.48, 4.6, 22]}, "third": {"300 K": [0.053, 0.52, 4.5, 20], "600 K": [0.048, 0.47, 4.2, 19], "900 K": [0.04, 0.39, 3.5, 17]}}, "fermi_level_above_the_conduction_band_bottom_eV": {"300 K": [-0.05, 0.02, 0.16, 0.43], "600 K": [-0.16, -0.04, 0.14, 0.41], "900 K": [-0.3, -0.12, 0.09, 0.38]}, "conductivity_mass_in_electron_masses": {"300 K": [0.47, 0.47, 0.53, 0.89], "600 K": [0.51, 0.51, 0.57, 0.96], "900 K": [0.59, 0.6, 0.66, 1.1]}, "seebeck_mass_in_electron_masses": {"300 K": [0.45, 0.45, 0.48, 1.2], "600 K": [0.48, 0.49, 0.55, 1.1], "900 K": [0.57, 0.58, 0.66, 1.1]}, "highest_power_factor_over_relaxation_time_1e10_W_per_m_K2_s": {"300 K": 4.5, "600 K": 14, "900 K": 22}, "doping_at_that_power_factor_per_cm3": {"300 K": 6e+20, "600 K": 7e+20, "900 K": 6e+20}, "seebeck_coefficient_at_that_power_factor_microvolt_per_K": {"300 K": -44, "600 K": -77, "900 K": -112}, "with_a_coefficient_of_at_least_100_microvolt_per_K": {"highest_power_factor_over_relaxation_time_1e10_W_per_m_K2_s": {"300 K": 2.7, "600 K": 10}, "doping_at_that_power_factor_per_cm3": {"300 K": 3e+19, "600 K": 2e+20}, "seebeck_coefficient_at_that_power_factor_microvolt_per_K": {"300 K": -136, "600 K": -101}}, "gap_of_these_bands_eV": 3.34}, "ground_state": {"method": "r²SCAN", "program": "dft", "energy_above_hull_meV_per_atom": 0, "magnetic_order": "none"}, "notes_on_the_results": {"notes": ["The bands are r²SCAN's, corrected by a fit to HSE06's own levels at 36 k-points. Near the edges the fit misses a point that is left out of it by about 2 meV, on average.", "The bands have a gap of 3.34 eV, against a gap of 2.67 eV in r²SCAN with spin–orbit coupling.", "The sums count the calculated bands' states within 1.2 eV of the band edges, with BoltzTraP2's limit on the Fermi function's argument (fd._FD_XMAX) set to 60. For the second set, our script finds the mean squared velocity at each energy in bins of 0.005 meV, on up to eight randomly shifted k-meshes.", "BoltzTraP2 interpolated the bands from 773 k-points that symmetry leaves distinct, and misses further points near the edges by about 1 meV. The crystal's lattice planes lie up to 12.5 Å apart, so each k-point near a band edge was put on a line of 16 across the zone, at right angles to those planes. As a check, the sums were repeated with lines of half as many, and with a Fourier series that is smoother from one line to the next, each time with other random shifts. That changes the given tables of Seebeck coefficients and conductivities by 5% or less, with a coefficient's size taken as at least 86 μV/K and at most 500.", "The highest power factor is sought among the dopings of 10¹⁷ to 10²¹ per cm³ that give the coefficient the carriers' own sign, and leave the Fermi level within 0.5 eV of the gap. At 300 and 600 K its coefficient is under 100 μV/K in size, so the carriers' own conduction of heat would leave a poor thermoelectric."]}, "run_times": {"this_property": ["r²SCAN+SOC single point with band energies, 6 runs (26 atoms, 30 k-points): from 16 s (bands at 4 k-points) to 61 s (bands at 57 k-points) on 16 vCPUs (AMD EPYC), summing to 4.0 min.", "Gaussian-process model of a hybrid's correction to the bands, 3 runs: 2 to 3 s each on 4 vCPUs (Intel Xeon), summing to 7 s.", "HSE06+SOC single point with band energies, 4 runs (26 atoms, 15 k-points, light settings): from 68 s (bands at 6 k-points) to 81 s (bands at 9 k-points) on 32 vCPUs, summing to 5.0 min.", "r²SCAN+SOC single point with band energies, 8 runs (26 atoms, 30 k-points, bands at 79 k-points): 2.2 to 3.1 min each on 16 vCPUs (Intel Xeon), summing to 21 min.", "BoltzTraP2, band interpolation and Boltzmann transport, 3 runs (26 atoms): from 20 s to 42 s (both of those: 15 bands, 773 irreducible k-points) on 4 vCPUs (AMD EPYC), summing to 90 s.", "Together these used 9.4 vCPU-hours."]}}